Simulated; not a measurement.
{"formula": "Ba2ScSbO6", "space_group": "Fm-3m", "property": "shifts of the vibrations at Γ with pressure", "method": {"name": "harmonic modes at Γ, from force constants by perturbation theory in r²SCAN, in cells with 2% less and more volume, with the shape and atoms relaxed", "program": "The DFT code, with our own scripts for the modes and their slopes", "known_error": "In our tests on 14 insulators without moments, half of 62 measured slopes, all under 10 cm⁻¹ per GPa, were met within 0.4, and nine in ten within 1.1."}, "notes": ["A Grüneisen parameter is −d ln ν/d ln V, and a slope is that times the frequency over the bulk modulus, both at zero pressure and 0 K.", "In our tests, two codes' Grüneisen parameters differed by up to 0.15 for lines above 170 cm⁻¹, and mostly by up to 0.4 for those from 90 to 150, and none under 90 was compared. For a line near 90 cm⁻¹ that pressure softens fast, they were −5.9 and −4.4.", "Polar modes are taken at their transverse frequencies.", "The values leave out spin–orbit coupling.", "The remaining notes are on the crystal's structure and ground state.", "The gap in r²SCAN is typically 20 to 30% too narrow, by our tests."], "values": {"highest_mode_slope_cm-1_per_GPa": 7.4, "highest_mode_gruneisen_parameter": 1.52, "least_gruneisen_parameter_of_modes_from_50_cm-1": 0.7, "modes": [{"frequency_cm-1": 120, "symmetry": "T2g", "allowed_in": "Raman", "gruneisen_parameter": 2.1, "slope_cm-1_per_GPa": 1.6, "kinetic_energy_and_motion": "Ba 100%"}, {"frequency_cm-1": 128, "symmetry": "T1g", "allowed_in": "neither Raman nor infrared", "gruneisen_parameter": 0.7, "slope_cm-1_per_GPa": 0.5, "kinetic_energy_and_motion": "O 100%"}, {"frequency_cm-1": 141, "symmetry": "T1u", "allowed_in": "infrared", "gruneisen_parameter": 2.6, "slope_cm-1_per_GPa": 2.4, "kinetic_energy_and_motion": "Ba 48%, Sb 24%, O 23%"}, {"frequency_cm-1": 267, "symmetry": "T2u", "allowed_in": "neither Raman nor infrared", "gruneisen_parameter": 0.75, "slope_cm-1_per_GPa": 1.3, "kinetic_energy_and_motion": "O 100%"}, {"frequency_cm-1": 274, "symmetry": "T1u", "allowed_in": "infrared", "gruneisen_parameter": 1.77, "slope_cm-1_per_GPa": 3.1, "kinetic_energy_and_motion": "Sc 51%, O 44%"}, {"frequency_cm-1": 343, "symmetry": "T1u", "allowed_in": "infrared", "gruneisen_parameter": 1.12, "slope_cm-1_per_GPa": 2.5, "kinetic_energy_and_motion": "Sb 44%, Sc 35%, O 20%"}, {"frequency_cm-1": 387, "symmetry": "T2g", "allowed_in": "Raman", "gruneisen_parameter": 0.72, "slope_cm-1_per_GPa": 1.8, "kinetic_energy_and_motion": "O 100%"}, {"frequency_cm-1": 512, "symmetry": "Eg", "allowed_in": "Raman", "gruneisen_parameter": 2.62, "slope_cm-1_per_GPa": 8.7, "kinetic_energy_and_motion": "O 100%; stretches Sb–O and Sc–O"}, {"frequency_cm-1": 584, "symmetry": "T1u", "allowed_in": "infrared", "gruneisen_parameter": 2.11, "slope_cm-1_per_GPa": 8.0, "kinetic_energy_and_motion": "O 95%; stretches Sb–O and Sc–O"}, {"frequency_cm-1": 748, "symmetry": "A1g", "allowed_in": "Raman", "gruneisen_parameter": 1.52, "slope_cm-1_per_GPa": 7.4, "kinetic_energy_and_motion": "O 100%; stretches Sb–O and Sc–O"}], "bulk_modulus_GPa": 154}, "structure": {"cell": {"a": 8.221}, "sites": [["Ba", "8c", 0.25, 0.25, 0.25], ["Sc", "4a", 0, 0, 0], ["Sb", "4b", 0.5, 0.5, 0.5], ["O", "24e", 0.257, 0, 0]], "relaxed_in": "r²SCAN", "starting_structure": "a calculated one from the Materials Cloud three-dimensional crystals database, as copied in the data set Massive Atomic Diversity"}, "ground_state": {"method": "r²SCAN", "program": "dft", "energy_above_hull_meV_per_atom": 0, "magnetic_order": "none"}, "notes_on_the_results": {"notes": ["A separate calculation of its harmonic spectrum, by frozen waves, found no imaginary mode at its own wavevectors."]}, "run_times": {"this_property": ["r²SCAN relaxation in a fixed cell, 3 runs (10 atoms, 7×7×7 k-mesh): from 9 s (1 step) to 17 s (3 steps) on 4 vCPUs (AMD EPYC), summing to 39 s.", "r²SCAN DFPT Γ-point phonons with their ground state, 3 runs (10 atoms, 4×4×4 k-mesh): 33 to 39 s each on 4 vCPUs (AMD EPYC), summing to 1.8 min.", "Together these used 9.8 vCPU-minutes."]}}